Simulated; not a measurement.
{"formula": "Nb3Sn", "space_group": "Pm-3n", "property": "sound speeds, the Debye temperature, and rough estimates of the thermal conductivity", "method": {"name": "Christoffel's equation for sound, starting from the crystal as relaxed in BLYP", "program": "dft", "in_general": "The elastic constants, from strained cells in the ground state's own method, give the speeds and the Debye temperature. Cahill's model gives the conductivity of a glass, and Slack's formula a rough one for the crystal, with no scattering calculated and the anharmonicity guessed from Poisson's ratio. In our test on 51 measured crystals, with r²SCAN's elastic constants, Slack's was typically off by a factor of 2.6, either way. The ground state's own program gives the stresses. Our own scripts fit the elastic constants to them, and apply the published formulas."}, "structure": {"cell": {"a": 5.393}, "sites": [["Nb", "6c", 0.25, 0, 0.5], ["Sn", "2a", 0, 0, 0]], "relaxed_in": "BLYP", "starting_structure": "a measured one from the Crystallography Open Database"}, "values": {"longitudinal_sound_speed_of_a_polycrystal_in_km/s": null, "shear_sound_speed_of_a_polycrystal_in_km/s": null, "Debye_mean_of_the_sound_speeds_in_km/s": null, "highest_sound_speed_in_any_direction_in_km/s": null, "lowest_sound_speed_in_any_direction_in_km/s": null, "acoustic_impedance_of_a_polycrystal_in_MRayl": null, "Debye_temperature_from_the_elastic_constants_in_K": null, "least_lattice_thermal_conductivity_at_300_K_by_Cahill's_model_in_W/(m_K)": null, "lattice_thermal_conductivity_at_300_K_by_Slack's_formula_in_W/(m_K)": null}, "notes_on_the_results": {"notes": ["Sound, from the elastic constants by the DFT code's BLYP: not settled. Two cells with opposite strains lie on average 3.34 meV per atom lower than they would if their stress were linear in the strain, so the stresses give no reliable elastic constants. That happens where a strain of that size tips the atoms towards another arrangement."]}, "run_times": {"this_calculation": ["BLYP relaxation in a fixed cell for the elastic constants, 3 runs (8 atoms, 13×13×13 k-mesh): from 2 s (1 step) to 62 s (6 steps) on 16 vCPUs, summing to 94 s.", "BLYP single point for the elastic constants (8 atoms, 13×13×13 k-mesh): 14 s on 4 vCPUs (Intel Xeon).", "Together these used 26 vCPU-minutes."]}}